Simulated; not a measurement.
{"series": "Ions by the loss of Me from MMe(OSiMe3), in the gas", "what_changes": "the central atom, M", "about": "These values are gathered from the members' own records, and the series may have further members that aren't given here. A pair of members is compared in the methods that have both. The methods disagree on it if two put it in opposite orders, each by more than any stated margin, and it's otherwise too close to tell if one is within that margin. Signs are counted likewise. A percentage is null where the mean size is within the margin. Agreement between methods doesn't show that they're right.", "quantities": [{"quantity": "the threshold at 0 K of dissociative attachment, with the electron on what is lost, in eV", "methods_and_checks": ["A threshold is the least energy that an electron has to bring for the parts at rest, with no barrier or resonance calculated, and a negative one means that the step gives out energy. Single points in PySCF, in a triple-zeta basis with diffuse functions (quadruple zeta for CCSD(T)), on ωB97X-D3(BJ) structures, with a shared spin–orbit shift and, unless the value is vertical, zero-point energy. A member may never have been made. Each ion has the lowest form that any start reached. Other isomers weren't searched for, and may lie lower. Thresholds of attachment aren't checked against measurements."], "members": [{"member": "e⁻ + ZnMe(OSiMe3) → Zn(OSiMe3) + CH3⁻", "ωB97M-V": 3.25, "PBE0-D3(BJ)": 3.25, "r²SCAN-D4": 3.2, "B2GP-PLYP-D3(BJ)": 3.24}, {"member": "e⁻ + AlMe(OSiMe3) → Al(OSiMe3) + CH3⁻", "ωB97M-V": 1.19, "PBE0-D3(BJ)": 1.54, "r²SCAN-D4": 1.63, "B2GP-PLYP-D3(BJ)": 1.39, "CCSD(T)": 1.28}, {"member": "e⁻ + GaMe(OSiMe3) → Ga(OSiMe3) + CH3⁻", "ωB97M-V": 0.69, "PBE0-D3(BJ)": 0.91, "r²SCAN-D4": 0.93, "B2GP-PLYP-D3(BJ)": 0.81, "CCSD(T)": 0.7}, {"member": "e⁻ + InMe(OSiMe3) → In(OSiMe3) + CH3⁻", "ωB97M-V": 0.52, "PBE0-D3(BJ)": 0.66, "r²SCAN-D4": 0.67, "B2GP-PLYP-D3(BJ)": 0.5, "CCSD(T)": 0.44}, {"member": "e⁻ + SeMe(OSiMe3) → Se(OSiMe3) + CH3⁻", "ωB97M-V": 2.5, "PBE0-D3(BJ)": 2.61, "r²SCAN-D4": 2.51, "B2GP-PLYP-D3(BJ)": 2.53, "CCSD(T)": 2.52}, {"member": "e⁻ + TeMe(OSiMe3) → Te(OSiMe3) + CH3⁻", "ωB97M-V": 2.17, "PBE0-D3(BJ)": 2.29, "r²SCAN-D4": 2.17, "B2GP-PLYP-D3(BJ)": 2.22, "CCSD(T)": 2.18}], "agreement": {"margin": 0.05, "all methods": {"on_each_member's_sign": {"agree": 6, "disagree": 0}, "on_each_pair's_order": {"agree": 15, "disagree": 0}}, "PBE0-D3(BJ) against ωB97M-V": {"on_each_member's_sign": {"agree": 6, "disagree": 0}, "on_each_pair's_order": {"agree": 15, "disagree": 0}, "mean_difference": 0.157, "mean_absolute_difference_as_percent_of_the_mean_size": 9.1, "mean_absolute_difference_in_changes_between_members_as_percent_of_their_mean_size": 10.5}, "r²SCAN-D4 against ωB97M-V": {"on_each_member's_sign": {"agree": 6, "disagree": 0}, "on_each_pair's_order": {"agree": 15, "disagree": 0}, "mean_difference": 0.132, "mean_absolute_difference_as_percent_of_the_mean_size": 8.6, "mean_absolute_difference_in_changes_between_members_as_percent_of_their_mean_size": 16.5}, "B2GP-PLYP-D3(BJ) against ωB97M-V": {"on_each_member's_sign": {"agree": 6, "disagree": 0}, "on_each_pair's_order": {"agree": 15, "disagree": 0}, "mean_difference": 0.0617, "mean_absolute_difference_as_percent_of_the_mean_size": 4.2, "mean_absolute_difference_in_changes_between_members_as_percent_of_their_mean_size": 7.5}, "CCSD(T) against ωB97M-V": {"on_each_member's_sign": {"agree": 5, "disagree": 0}, "on_each_pair's_order": {"agree": 10, "disagree": 0}, "mean_difference": 0.01, "mean_absolute_difference_as_percent_of_the_mean_size": 3.0, "mean_absolute_difference_in_changes_between_members_as_percent_of_their_mean_size": 6.4}}}, {"quantity": "the threshold at 0 K of dissociative ionisation, in eV", "methods_and_checks": ["A threshold is the least energy that an electron has to bring for the parts at rest, with no barrier or resonance calculated, and a negative one means that the step gives out energy. Single points in PySCF, in a triple-zeta basis with diffuse functions (quadruple zeta for CCSD(T)), on ωB97X-D3(BJ) structures, with a shared spin–orbit shift and, unless the value is vertical, zero-point energy. A member may never have been made. Each ion has the lowest form that any start reached. Other isomers weren't searched for, and may lie lower. The check that follows covers only the members that are marked as within it. On 16 measured thresholds of dissociative ionisation (of halomethanes, three hydrides and three carbonyls), ωB97M-V is off by a mean of 0.25 eV (2.1%), which passes the limit of 3% that was set beforehand, as do its trends."], "members": [{"member": "e⁻ + ZnMe(OSiMe3) → Zn(OSiMe3)⁺ (rearranged) + CH3 + 2 e⁻", "note": "Zn(OSiMe3)⁺ has 1 stretched or broken C–Si bond (5.30 Å) and 1 new Zn–C contact at a bonding distance (1.91 Å). So this value isn't comparable with an intact ion's.", "ωB97M-V": 9.31, "PBE0-D3(BJ)": 9.27, "r²SCAN-D4": 9.2, "B2GP-PLYP-D3(BJ)": 9.24}, {"member": "e⁻ + AlMe(OSiMe3) → Al(OSiMe3)⁺ + CH3 + 2 e⁻", "ωB97M-V": 9.89, "PBE0-D3(BJ)": 9.91, "r²SCAN-D4": 9.79, "B2GP-PLYP-D3(BJ)": 9.79, "CCSD(T)": 9.93}, {"member": "e⁻ + GaMe(OSiMe3) → Ga(OSiMe3)⁺ + CH3 + 2 e⁻", "ωB97M-V": 9.57, "PBE0-D3(BJ)": 9.51, "r²SCAN-D4": 9.4, "B2GP-PLYP-D3(BJ)": 9.56, "CCSD(T)": 9.69}, {"member": "e⁻ + InMe(OSiMe3) → In(OSiMe3)⁺ + CH3 + 2 e⁻", "ωB97M-V": 9.07, "PBE0-D3(BJ)": 8.91, "r²SCAN-D4": 8.78, "B2GP-PLYP-D3(BJ)": 8.9, "CCSD(T)": 9.07}, {"member": "e⁻ + SeMe(OSiMe3) → Se(OSiMe3)⁺ + CH3 + 2 e⁻", "ωB97M-V": 10.61, "PBE0-D3(BJ)": 10.5, "r²SCAN-D4": 10.29, "B2GP-PLYP-D3(BJ)": 10.47, "CCSD(T)": 10.67}, {"member": "e⁻ + TeMe(OSiMe3) → Te(OSiMe3)⁺ + CH3 + 2 e⁻", "ωB97M-V": 10.15, "PBE0-D3(BJ)": 10.04, "r²SCAN-D4": 9.81, "B2GP-PLYP-D3(BJ)": 9.99, "CCSD(T)": 10.14}], "agreement": {"margin": 0.05, "all methods": {"on_each_member's_sign": {"agree": 6, "disagree": 0}, "on_each_pair's_order": {"agree": 14, "disagree": 0, "too_close_to_tell": 1}}, "PBE0-D3(BJ) against ωB97M-V": {"on_each_member's_sign": {"agree": 6, "disagree": 0}, "on_each_pair's_order": {"agree": 15, "disagree": 0}, "mean_difference": -0.0767, "mean_absolute_difference_as_percent_of_the_mean_size": 0.9, "mean_absolute_difference_in_changes_between_members_as_percent_of_their_mean_size": 11.0}, "r²SCAN-D4 against ωB97M-V": {"on_each_member's_sign": {"agree": 6, "disagree": 0}, "on_each_pair's_order": {"agree": 14, "disagree": 0, "too_close_to_tell": 1}, "mean_difference": -0.222, "mean_absolute_difference_as_percent_of_the_mean_size": 2.3, "mean_absolute_difference_in_changes_between_members_as_percent_of_their_mean_size": 18.5}, "B2GP-PLYP-D3(BJ) against ωB97M-V": {"on_each_member's_sign": {"agree": 6, "disagree": 0}, "on_each_pair's_order": {"agree": 15, "disagree": 0}, "mean_difference": -0.108, "mean_absolute_difference_as_percent_of_the_mean_size": 1.1, "mean_absolute_difference_in_changes_between_members_as_percent_of_their_mean_size": 10.5}, "CCSD(T) against ωB97M-V": {"on_each_member's_sign": {"agree": 5, "disagree": 0}, "on_each_pair's_order": {"agree": 10, "disagree": 0}, "mean_difference": 0.042, "mean_absolute_difference_as_percent_of_the_mean_size": 0.5, "mean_absolute_difference_in_changes_between_members_as_percent_of_their_mean_size": 8.7}}}, {"quantity": "the threshold at 0 K of dissociative attachment, with the electron on what remains, in eV", "methods_and_checks": ["A threshold is the least energy that an electron has to bring for the parts at rest, with no barrier or resonance calculated, and a negative one means that the step gives out energy. Single points in PySCF, in a triple-zeta basis with diffuse functions (quadruple zeta for CCSD(T)), on ωB97X-D3(BJ) structures, with a shared spin–orbit shift and, unless the value is vertical, zero-point energy. A member may never have been made. Each ion has the lowest form that any start reached. Other isomers weren't searched for, and may lie lower. Thresholds of attachment aren't checked against measurements."], "members": [{"member": "e⁻ + ZnMe(OSiMe3) → Zn(OSiMe3)⁻ + CH3", "ωB97M-V": 1.33, "PBE0-D3(BJ)": 1.32, "r²SCAN-D4": 1.2, "B2GP-PLYP-D3(BJ)": 1.3}, {"member": "e⁻ + InMe(OSiMe3) → In(OSiMe3)⁻ + CH3", "ωB97M-V": 0.34, "PBE0-D3(BJ)": 0.26, "r²SCAN-D4": 0.15, "B2GP-PLYP-D3(BJ)": 0.24, "CCSD(T)": 0.24}, {"member": "e⁻ + SeMe(OSiMe3) → Se(OSiMe3)⁻ + CH3", "ωB97M-V": 0.54, "PBE0-D3(BJ)": 0.61, "r²SCAN-D4": 0.43, "B2GP-PLYP-D3(BJ)": 0.51, "CCSD(T)": 0.48}, {"member": "e⁻ + TeMe(OSiMe3) → Te(OSiMe3)⁻ + CH3", "ωB97M-V": 0.22, "PBE0-D3(BJ)": 0.29, "r²SCAN-D4": 0.11, "B2GP-PLYP-D3(BJ)": 0.22, "CCSD(T)": 0.18}], "agreement": {"margin": 0.05, "all methods": {"on_each_member's_sign": {"agree": 4, "disagree": 0}, "on_each_pair's_order": {"agree": 5, "disagree": 0, "too_close_to_tell": 1}}, "PBE0-D3(BJ) against ωB97M-V": {"on_each_member's_sign": {"agree": 4, "disagree": 0}, "on_each_pair's_order": {"agree": 5, "disagree": 0, "too_close_to_tell": 1}, "mean_difference": 0.0125, "mean_absolute_difference_as_percent_of_the_mean_size": 9.5, "mean_absolute_difference_in_changes_between_members_as_percent_of_their_mean_size": 15.0}, "r²SCAN-D4 against ωB97M-V": {"on_each_member's_sign": {"agree": 4, "disagree": 0}, "on_each_pair's_order": {"agree": 5, "disagree": 0, "too_close_to_tell": 1}, "mean_difference": -0.135, "mean_absolute_difference_as_percent_of_the_mean_size": 22.2, "mean_absolute_difference_in_changes_between_members_as_percent_of_their_mean_size": 7.4}, "B2GP-PLYP-D3(BJ) against ωB97M-V": {"on_each_member's_sign": {"agree": 4, "disagree": 0}, "on_each_pair's_order": {"agree": 5, "disagree": 0, "too_close_to_tell": 1}, "mean_difference": -0.04, "mean_absolute_difference_as_percent_of_the_mean_size": 6.6, "mean_absolute_difference_in_changes_between_members_as_percent_of_their_mean_size": 8.5}, "CCSD(T) against ωB97M-V": {"on_each_member's_sign": {"agree": 3, "disagree": 0}, "on_each_pair's_order": {"agree": 3, "disagree": 0}, "mean_difference": -0.0667, "mean_absolute_difference_as_percent_of_the_mean_size": 18.2, "mean_absolute_difference_in_changes_between_members_as_percent_of_their_mean_size": 18.8}}}]}